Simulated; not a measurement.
{"formula": "Zr5Ni4P4", "space_group": "I4/m", "property": "plasma frequency and Fermi velocity", "method": {"name": "r²SCAN", "program": "The DFT code and BoltzTraP2 26.3.1", "known_error": "In our tests on 28 metals, its plasma frequencies missed the measured ones by 13% in the median and were mostly too high, most of all in the magnets Fe and FeSn, at 1.7 and 2.6 times the measured."}, "notes": ["BoltzTraP2 interpolated the bands from 404 irreducible k-points. The sums over the Fermi surface are at 300 K, without spin–orbit coupling. The plasma frequency is Drude's, unscreened. All electrons are taken to have one mean free path λ, which isn't calculated. Correlations that make electrons heavier are left out."], "values": {"plasma_frequency_eV": 2.76, "rms_fermi_velocity_1e5_m_per_s": 2.55, "resistivity_times_mean_free_path_1e-16_ohm_m2": 17.9, "lowest_plasma_frequency_eV": 2.38, "highest_plasma_frequency_eV": 3.41, "resistivity_times_mean_free_path_along_best_axis_1e-16_ohm_m2": 12.5, "resistivity_times_mean_free_path_along_worst_axis_1e-16_ohm_m2": 22.8}, "structure": {"cell": {"a": 10.304, "c": 3.625}, "sites": [["Zr", "2a", 0, 0, 0], ["Zr", "8h", 0.2972, 0.3701, 0], ["Ni", "8h", 0.1068, 0.579, 0], ["P", "8h", 0.0554, 0.2626, 0]], "relaxed_in": "r²SCAN", "starting_structure": "a calculated one, made by putting other elements into a structure from the Materials Project or the Crystallography Open Database and relaxing it with the learned potential PET-OMat"}, "ground_state": {"method": "r²SCAN", "program": "dft", "energy_above_hull_meV_per_atom": 79, "magnetic_order": "none"}, "notes_on_the_results": {"notes": ["The plasma frequency is 2.38 eV in the ab plane and 3.41 along c, with a root mean square of 2.76. On their own k-mesh, these sums have 0.66 states per eV and atom at the Fermi level.", "The resistivity times λ is 22.8 × 10⁻¹⁶ Ω m² in the ab plane and 12.5 along c, with a harmonic mean of 17.9."]}, "run_times": {"this_property": ["r²SCAN single point with band energies, 5 runs (13 atoms, 324 k-points): from 10 s (bands at 56 k-points) to 29 s (bands at 320 k-points) on 16 vCPUs (AMD EPYC), summing to 96 s.", "BoltzTraP2, band interpolation and Boltzmann transport, 3 runs (13 atoms, 7 bands): from 4 s (56 irreducible k-points) to 5 s (404 irreducible k-points) on 4 vCPUs (AMD EPYC), summing to 13 s.", "Together these used 26 vCPU-minutes."]}}